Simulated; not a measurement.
{"formula": "Cr2NiB2", "space_group": "P4/mbm", "property": "altermagnetism and spin splitting", "method": {"name": "r²SCAN", "program": "dft", "known_error": "Its classing of a given order agreed with a second analysis for all 137 antiferromagnets in our tests, so it is as sure as the calculated order and structure."}, "notes": ["The remaining notes are on the crystal's structure and ground state.", "r²SCAN puts the magnetic metals Cr, Fe and Co too low in energy beside many of their compounds, so one that has been made can seem unstable, most of all where that element is among its competing phases.", "r²SCAN can give a metal moments that are too large, or that the real one lacks, and can choose the wrong order."], "caution": "The crystal's structure or ground state is in some doubt; see the notes after the results.", "values": {"is_altermagnet": false, "largest_spin_moment_within_a_sphere_μB": 1.8, "best_other_order_less_best_altermagnet_meV_per_magnetic_atom": -57}, "structure": {"cell": {"a": 5.34, "c": 3.149}, "sites": [["Cr", "4g", 0.1745, 0.6745, 0], ["Ni", "2b", 0, 0, 0.5], ["B", "4h", 0.3834, 0.8834, 0.5]], "relaxed_in": "r²SCAN", "starting_structure": "a calculated one from the Alexandria database"}, "ground_state": {"method": "r²SCAN", "program": "dft", "energy_above_hull_meV_per_atom": 17, "magnetic_order": "antiferromagnetic"}, "notes_on_the_results": {"notes": ["In the calculated order, spins are parallel out to 2.64 Å, and opposed in all of the Cr–Cr pairs at 2.79 Å and in all at 3.15 Å. The real crystal's pattern can be another.", "It isn't an altermagnet, since a translation takes one spin's atoms to the other's, which makes the two spins' bands the same at every k-point. Of the orders that were searched, the best altermagnet lies 57 meV per Cr higher. That compares the best order of each sort on the structure and k-points of the search's rougher runs, and so leaves out what each gains by relaxing.", "The remaining notes are on the crystal's structure and ground state.", "Another structure of this formula, one built by analogy with a form of W₂NiB₂, in space group Immm, lies 10 meV per atom below the crystal."]}}